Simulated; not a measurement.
{"formula": "Ba2Zn2SbAsF2", "space_group": "P4mm", "property": "piezoelectric response", "method": {"name": "r²SCAN, from the Berry phases and stresses of strained cells, the Born charges and the vibrations at Γ, at 0 K", "program": "dft", "known_error": "In our tests of r²SCAN on three crystals like wurtzite, d₃₃ was 2 to 20% from the measured one, and a soft crystal's coefficients, or those whose electrons' and atoms' parts largely cancel, can be much further off."}, "notes": ["The coefficients are the independent ones of one domain, in Voigt's notation, with x along a and y in the plane of a and b. e is for a held strain, and d for a free crystal. Both change sign in the inverted crystal.", "The values leave out spin–orbit coupling.", "The remaining notes are on the crystal's structure and ground state.", "With spin–orbit coupling a gap in r²SCAN is usually too narrow, so it needn't be nearer the real one than the gap without."], "caution": "Some of these results are doubtful; see the notes after them.", "values": {"largest_longitudinal_e_C_per_m2": null, "largest_longitudinal_d_pC_per_N": null, "largest_shear_d_pC_per_N": null, "size_of_hydrostatic_d_pC_per_N": null, "largest_longitudinal_g_mV_m_per_N": null, "largest_thickness_coupling_k2_percent": null, "largest_shear_thickness_coupling_k2_percent": null, "largest_clamped_film_e31f_C_per_m2": null, "largest_harvesting_figure_GPa": null, "e_C_per_m2": null, "d_pC_per_N": null}, "structure": {"cell": {"a": 4.335, "c": 9.716}, "sites": [["Ba", "1a", 0, 0, 0], ["Ba", "1b", 0.5, 0.5, 0.3121], ["Zn", "2c", 0.5, 0, 0.6757], ["Sb", "1a", 0, 0, 0.507], ["As", "1b", 0.5, 0.5, 0.8268], ["F", "2c", 0.5, 0, 0.1579]], "relaxed_in": "r²SCAN", "starting_structure": "a calculated one from the Open Quantum Materials Database"}, "ground_state": {"method": "r²SCAN", "program": "dft", "energy_above_hull_meV_per_atom": 10, "magnetic_order": "none"}, "notes_on_the_results": {"notes": ["Those differ slightly, which adds to the error of any difference between the runs, and can by itself fail a check.", "The numbers that follow are only as calculated, and are too unsure to count as results. In r²SCAN the least direct gap is only 0.13 eV, under our limit of 0.3 eV, below which the response to a field may not be converged.", "Piezoelectric stress coefficients, with x along a and y in the plane of a and b: e₁₅ = 0.27, e₃₁ = −0.03 and e₃₃ = −0.02 C/m². Strain coefficients, for a free crystal, as calculated but too unsure to count: d₁₅ = 20.9, d₃₁ = −0.2 and d₃₃ = −0.1 pC/N.", "Elastic constants, with the atoms free and no field: C₁₁ = 105, C₁₂ = 22.7, C₁₃ = 35.8, C₃₃ = 65.3, C₄₄ = 13.1 and C₆₆ = 21.5 GPa.", "The longitudinal e is largest in size along any direction 56° from c, at +0.19 C/m². Of that, +0.09 comes from the electrons with the atoms held, and +0.10 from the atoms' shifts, to which the vibration at 31 cm⁻¹ (37% As, 32% Sb and 24% Zn, by kinetic energy) gives +0.18.", "A plate's most nearly longitudinal thickness vibration has a coupling k² of up to 0.3%, with the plate's normal along (x, y, z) = (0.54, 0.54, 0.65). Along it, the static permittivity with the cell held is 18.1, and the stiffness against stretching is 70 GPa. A shear thickness vibration's k² is too unsure to count as a result, since a small error in the forces would change it by more than a quarter.", "In a film that its substrate holds in the plane, the transverse coefficient e₃₁,f, which is the charge on its faces for a stretch in the plane, is up to 0.34 C/m² in size, with the film's normal along any direction 57° from c. With that normal, e₃₁,f is −0.34 C/m² for a stretch along (x, y, z) = (−0.55, 0.00, 0.84) if the normal lies between x and z, against −0.14 for one across that. Of the −0.34, −0.13 comes from the electrons with the atoms held, and −0.21 from the atoms' shifts, to which the vibration at 31 cm⁻¹ (37% As, 32% Sb and 24% Zn, by kinetic energy) gives −0.29. The harvesting figure e₃₁,f²/ε is up to 0.71 GPa, with the normal along any direction 54° from c, where the film's relative permittivity is 18.6.", "The strain coefficients d are too unsure to count one by one, since together they would change by more than a quarter with C₁₁, C₂₂, … C₆₆ each 1 GPa stiffer and the vibrations stiffer by their likely error. Most of that change comes from the vibrations, the lowest of which is at 31 cm⁻¹. So stiffened, the largest longitudinal d would be 5.3 pC/N, a plate's largest voltage coefficient g would be 32.7 mV m/N and the largest shear coefficient would be 14.2 pC/N. The hydrostatic coefficient, which is the polarisation that an equal pressure on all sides gives, is less sensitive, and is 0.6 pC/N in size. For a field along the polar axis, in whichever sense gives the larger result, the least of the three principal strain coefficients is 0.1 pC/N. That is no further from zero than its error of 0.8 pC/N, so its sign isn't settled.", "Those oversensitive figures came out as follows: the shear k² 3.0%, the largest longitudinal d 7.9 pC/N, a plate's largest g 47.5 mV m/N and the largest shear coefficient 20.9 pC/N.", "A run warned that its k-mesh is coarse for the Berry phase, since the states at two neighbouring points overlap by only 0.74. So e and the figures that follow from it may be off, by an amount that we haven't tested.", "The remaining notes are on the crystal's structure and ground state.", "In r²SCAN, a gap as narrow as this crystal's is often half the real one, or less."]}, "run_times": {"this_property": ["r²SCAN DFPT Γ-point phonons, permittivity and Born charges with their ground state (8 atoms, 196 k-points, 2,500-point k-mesh for the density and further k-points of its own for the field's response): 3.1 min on 16 vCPUs (Intel Xeon).", "r²SCAN single point with Berry-phase polarisation, 2 runs (8 atoms, 605 k-points): 16 to 24 s each on 4 vCPUs (AMD EPYC).", "r²SCAN single point with Berry-phase polarisation, 2 runs (8 atoms, 605 k-points): 26 to 29 s each on 16 vCPUs (Intel Xeon).", "r²SCAN single point with Berry-phase polarisation (8 atoms, 605 k-points): 57 s on 4 vCPUs (AMD EPYC).", "Together these used 72 vCPU-minutes."]}}